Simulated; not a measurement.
{"formula": "AgAlSi2O6", "space_group": "C2/c", "property": "band gap under pressure", "method": {"name": "r²SCAN, from cells of slightly less and more volume with the shape and atoms relaxed, at 0 K", "program": "dft", "known_error": "In our tests of r²SCAN on nine mostly stiff crystals without moments, the gap's dE/d ln V was on average 1.0 eV from the measured one and its dE/dP 7 meV per GPa, though a soft crystal's error per GPa can be many times that."}, "notes": ["The remaining notes are on the crystal's structure and ground state.", "r²SCAN puts Cu's and Ag's filled d levels too high, so such a compound's gap is typically 0.8 to 1.5 eV too narrow, and can close."], "structure": {"cell": {"a": 9.943, "b": 10.891, "c": 5.254, "beta": 113.27}, "sites": [["Ag", "4e", 0, 0.093, 0.25], ["Al", "4e", 0, 0.7737, 0.25], ["Si", "8f", 0.2013, 0.4184, 0.1791], ["O", "8f", 0.0925, 0.3061, 0.0517], ["O", "8f", 0.1272, 0.125, 0.7018], ["O", "8f", 0.1775, 0.4773, 0.4426]], "relaxed_in": "r²SCAN", "starting_structure": "a calculated one from the Alexandria database"}, "values": {"gap_slope_with_pressure_meV_per_GPa": -36.6, "gap_slope_with_log_volume_eV": 1.45, "least_direct_gap_slope_with_log_volume_eV": 1.64, "hydrostatic_bulk_modulus_GPa": 39.6}, "ground_state": {"method": "r²SCAN", "program": "dft", "energy_above_hull_meV_per_atom": 45, "band_gap_eV": 2.91, "magnetic_order": "none"}, "notes_on_the_results": {"notes": ["With 2% less and more volume (steps of 0.02 in ln V), and the shape and atoms relaxed, the pressure changes by +0.87 and −0.71 GPa, which is a bulk modulus of 39.6 GPa. Each 1% of volume changes a by 0.61%, b by 0.33% and c by 0.38%, and the angles too.", "The r²SCAN gap changes by −26 meV when squeezed and by +32 meV when stretched, so dE/d ln V is 1.45 eV and dE/dP is −36.6 meV per GPa.", "The least direct gap changes by −29 meV when squeezed and by +36 meV when stretched, so its dE/d ln V is 1.64 eV and its dE/dP is −41.3 meV per GPa."]}, "run_times": {"this_property": ["r²SCAN relaxation in a fixed cell, 9 runs (20 atoms, 168 k-points): from 14 s (3 steps) to 24 s (6 steps) on 16 vCPUs (AMD EPYC), summing to 3.0 min.", "r²SCAN single point with band energies, 3 runs (20 atoms, bands at 39 k-points): from 7 s (36 k-points) to 8 s (40 k-points) on 16 vCPUs (AMD EPYC), summing to 22 s.", "Together these used 53 vCPU-minutes."]}}